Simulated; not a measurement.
{"formula": "AgHg(SO4)2", "space_group": "C2/m", "property": "electric field gradients and quadrupole couplings", "method": {"name": "r²SCAN", "program": "dft", "known_error": "These runs use the DFT code's usual PAW data, as the ground state did."}, "notes": ["The gradients are for atoms at rest. Vzz is the tensor's principal value of largest size. A coupling is the size of eQVzz/h, for the isotope's tabulated quadrupole moment Q (Stone, IAEA, INDC(NDS)-0833, 2021). A site's number counts its element's sites in the structure's order.", "Spin–orbit coupling is left out, which can move the gradients at and beside Hg. In our tests it moved some heavy elements' by next to nothing, and Bi's in Bi₂Se₃ by over half.", "We haven't compared a gradient at Hg with measurement, so the known error doesn't cover it.", "The gradients are those of the magnetic state, whose order, uneven filling of the orbitals or slight distortion can give a site a gradient or an asymmetry that the structure's symmetry forbids. Where it makes a site's atoms differ, the largest is given. An NQR line leaves out the hyperfine field of that order, which would split it.", "The remaining notes are on the crystal's structure and ground state.", "r²SCAN can choose the wrong magnetic order, or give one to a crystal that really has none."], "caution": "The crystal's structure or ground state is in some doubt; see the notes after the results.", "structure": {"cell": {"a": 8.442, "b": 5.263, "c": 7.259, "beta": 95.98}, "sites": [["Ag", "2a", 0, 0, 0], ["Hg", "2c", 0, 0, 0.5], ["S", "4i", 0.3695, 0, 0.7572], ["O", "4i", 0.275, 0, 0.5752], ["O", "4i", 0.2815, 0, 0.9166], ["O", "8j", 0.0228, 0.2683, 0.237]], "relaxed_in": "r²SCAN", "starting_structure": "a calculated one, made by putting other elements into a structure from the Materials Project or the Crystallography Open Database and relaxing it with the learned potential PET-OMat"}, "values": {"sites": {"Ag": {"Vzz_1e21_V_per_m2": -15.4, "asymmetry": 0.32}, "Hg": {"Vzz_1e21_V_per_m2": 12.7, "asymmetry": 0.23, "Vzz_axis": "along b", "isotope": "201Hg", "quadrupole_coupling_size_MHz": 118, "highest_NQR_line_MHz": 59.8}, "S": {"Vzz_1e21_V_per_m2": -3.31, "asymmetry": 0.51, "isotope": "33S", "quadrupole_coupling_size_MHz": 5.55, "highest_NQR_line_MHz": 2.9}, "O1": {"Vzz_1e21_V_per_m2": 13.2, "asymmetry": 0.37, "isotope": "17O", "quadrupole_coupling_size_MHz": 8.2, "highest_NQR_line_MHz": 2.4}, "O2": {"Vzz_1e21_V_per_m2": 12.3, "asymmetry": 0.1, "isotope": "17O", "quadrupole_coupling_size_MHz": 7.63, "highest_NQR_line_MHz": 2.29}, "O3": {"Vzz_1e21_V_per_m2": 12.9, "asymmetry": 0.76, "isotope": "17O", "quadrupole_coupling_size_MHz": 7.98, "highest_NQR_line_MHz": 2.2}}}, "ground_state": {"method": "r²SCAN", "program": "dft", "energy_above_hull_meV_per_atom": 21, "magnetic_order": "antiferromagnetic"}, "notes_on_the_results": {"notes": ["The remaining notes are on the crystal's structure and ground state.", "Without a U, the gap in r²SCAN of a compound with moments on an open d shell can be several times too narrow."]}, "run_times": {"this_property": ["r²SCAN single point with electric field gradients (24 atoms, 144 k-points, spin-polarised): 53 s on 16 vCPUs (Intel Xeon)."]}}